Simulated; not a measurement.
{"formula": "SrLa7Cu3ZnO16", "space_group": "P1", "property": "effective masses", "method": {"name": "r²SCAN without spin–orbit coupling or phonons, as the bare bands' conductivity masses, averaged over each edge's carriers at 300 K", "program": "The DFT code and BoltzTraP2 26.3.1", "known_error": "We have no test on magnets or on bands as narrow as its holes', whose masses depend strongly on the functional, and whose real carriers often hop as small polarons."}, "notes": ["A carrier's mass is the harmonic mean over directions.", "The distance to the next band is the least at one k-point, among the states within 0.1 eV of the edge.", "The moments are held in their order, which a real crystal may have lost at 300 K. Another order, even of nearly the same energy, can halve or double a heavy mass.", "Values are capped at 50 mₑ. A heavier mass is only rough, and the interpolation's noise can make it far too light.", "The calculated cell is nearly 8 copies of a smaller one. That folds the bands, so the next band can be the same one, brought from another wavevector.", "The remaining notes are on the crystal's structure and ground state.", "r²SCAN can choose the wrong magnetic order, or give one to a crystal that really has none."], "caution": "Some of these results are doubtful; see the notes after them.", "structure": {"cell": {"a": 5.413, "b": 7.099, "c": 10.347, "alpha": 72.48, "beta": 89.83, "gamma": 89.75}, "sites": [["Sr", "1a", 0.003, -0.0001, -0.0007], ["La", "1a", 0.0092, 0.9156, 0.6412], ["La", "1a", 0.0117, 0.4245, 0.1359], ["La", "1a", 0.4909, 0.6711, 0.8898], ["La", "1a", 0.4912, 0.1742, 0.3892], ["La", "1a", 0.5165, 0.2427, 0.7559], ["La", "1a", 0.5156, 0.759, 0.2427], ["La", "1a", 0.9968, 0.5013, 0.4985], ["Cu", "1a", 0.0029, 0.9666, 0.3163], ["Cu", "1a", 0.0043, 0.4571, 0.8223], ["Cu", "1a", 0.5052, 0.2099, 0.0688], ["Zn", "1a", 0.5036, 0.7016, 0.5657], ["O", "1a", 0.0448, 0.7229, 0.9078], ["O", "1a", 0.0493, 0.2392, 0.4115], ["O", "1a", 0.248, 0.8295, 0.4364], ["O", "1a", 0.2496, 0.5629, 0.6915], ["O", "1a", 0.2589, 0.084, 0.1948], ["O", "1a", 0.2601, 0.3286, 0.9409], ["O", "1a", 0.463, 0.4908, 0.1602], ["O", "1a", 0.4649, 0.9757, 0.6596], ["O", "1a", 0.5268, 0.9368, 0.9776], ["O", "1a", 0.5355, 0.4487, 0.4791], ["O", "1a", 0.7503, 0.1054, 0.201], ["O", "1a", 0.7501, 0.3485, 0.9479], ["O", "1a", 0.7567, 0.857, 0.4455], ["O", "1a", 0.7576, 0.5912, 0.7002], ["O", "1a", 0.9531, 0.186, 0.7189], ["O", "1a", 0.9548, 0.6776, 0.2339]], "relaxed_in": "r²SCAN", "starting_structure": "a calculated one from the Alexandria database"}, "values": {"electron_mass_mₑ": 1.1, "electron_masses_by_direction_mₑ": {"at 9° from a": 0.71, "at 9° from [01−1]": 0.78, "at 22° from [011]": "over 50"}, "electron_density_of_states_mass_mₑ": 2.9, "effective_density_of_conduction_states_at_300_K_per_cm3": 1.2e+20, "distance_to_the_next_conduction_band_of_its_spin_eV": 0.01, "hole_mass_mₑ": 4.4, "hole_masses_by_direction_mₑ": {"at 11° from a": 3.1, "at 13° from [01−1]": 3.5, "at 15° from [011]": 14}, "hole_density_of_states_mass_mₑ": 6.2, "effective_density_of_valence_states_at_300_K_per_cm3": 3.9e+20, "distance_to_the_next_valence_band_of_its_spin_eV": 0.01}, "ground_state": {"method": "r²SCAN", "program": "dft", "energy_above_hull_meV_per_atom": 25, "magnetic_order": "antiferromagnetic"}, "notes_on_the_results": {"notes": ["Electrons: 0.71 mₑ at 9° from a, 0.78 at 9° from [01−1] and 67 at 22° from [011], with a harmonic mean of 1.11. Their density-of-states mass, with all bands and valleys, is 2.86 mₑ. At the edge's own wavevector, the next band of its spin lies 0.05 eV higher. Among the states within 0.1 eV of the edge, that vertical distance falls to about 0.01 eV.", "The real crystal may be a metal, without these band edges.", "The remaining notes are on the crystal's structure and ground state.", "Against the structure on which the magnetic orders were first compared, the lowest one's relaxation shifts atoms by up to 0.06 Å.", "Without a U, the gap in r²SCAN of a compound with moments on an open d shell can be several times too narrow."]}, "run_times": {"this_property": ["r²SCAN single point with band energies, 10 runs (56 atoms, 120 k-points, spin-polarised): from 5.0 min (bands at 2 k-points) to 15 min (bands at 160 k-points) on 16 vCPUs (AMD EPYC), summing to 1.8 h.", "BoltzTraP2, band interpolation and Boltzmann transport (56 atoms, 16 bands, 524 irreducible k-points): 7 s on 4 vCPUs (AMD EPYC).", "Together these used 29 vCPU-hours."]}}